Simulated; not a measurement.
{"material": "amorphous Ba₀.₇Sc₀.₃O₁.₁₅ on 4H-SiC", "family": "amorphous insulators on GaN and silicon carbide", "design": {"channel": "4H-SiC", "host": "Ba", "guest": "Sc", "share": 0.3, "nitrogen": 0}, "what": "one cell of amorphous Ba₀.₇Sc₀.₃O₁.₁₅", "formula": "Ba32Sc14O53", "method": "Quenched from the melt with the learned potential PET-MAD, which also gave the vibrations, and relaxed with its cell in r²SCAN (our DFT code). The gap with vibrations is from one snapshot, so its difference from the gap at rest is noisy. A gap is at Γ. It passes over one filled level for every 20 anions, and up to as many empty ones that are spread over fewer than ten atoms. Our DFT code is version 0.2.0, and VASP is version 6.6.1, in our patched build r10. PET-MAD gives forces in two ways, as the gradient of its energy and by a quicker direct prediction, which needn't agree with it. This cell was quenched with the gradient, and the glasses in the method's own check against measurements with the direct forces. The optical permittivity is from r²SCAN in VASP.", "check_against_measurements": {"summary": "Barriers for holes were compared with 18 photoemission values from three groups, mostly of simple oxides on GaN. A change of insulator within one group's values was 0.63 eV off, against 1.03 eV for predicting no change, but among the metal oxides alone it was hardly better than predicting no change. Barriers for electrons failed the same check (1.6 eV off, no better than no change), and oxynitrides, the interface's own dipole and the other properties are unchecked.", "properties": {"barrier for holes": {"bar": "missed, with an error in a change of 0.63 eV, where 0.5 was allowed and predicting no change gives 1.03", "least_change_taken_as_resolved": "0.65 eV"}}, "failed": {"barrier for electrons": "an error in a change of 1.63 eV, against a bar of 0.50 and 1.60 for predicting no change"}}, "known_limit": "Against 12 measured cases on GaN and SiC, ten of this method's conduction edges were within about 0.8 eV, as often high as low. MgO's was about 3 eV too low, and that of an oxide of Al and Ti 1.5 eV too high. So a change in the barrier for electrons between insulators was no better than predicting none.", "caveats": ["By our own rule, a cell is partly crystallised if its cations' strongest Bragg peak is over half a perfect crystal's. Glassy ones have 0.15 to 0.4 of it, and some lie between.", "The hybrid's gaps of these glasses can miss those of real films by about 2 eV either way. Silica's is 9.9 eV against a measured 8.9 (Afanas'ev and Stesmans, 2000), and MgO's barriers on GaN are 2.3 eV for holes and 0.1 for electrons, against a measured 1.2 and 2.8 (Supardan and colleagues, 2019)."], "quench_ps": 13.8, "partly_crystallised": false, "density_g_cm3": 4.724, "optical_permittivity_zz": 3.543, "gap_ev": {"r2scan": 2.445, "hse06": 3.282, "dielectric_dependent_pbe0": 4.256, "dielectric_dependent_pbe0_with_vibrations": 4.01}, "cations": {"Ba": {"anions_around": 5.344, "median_bond_angstrom": 2.703}, "Sc": {"anions_around": 4.714, "median_bond_angstrom": 2.03}}, "largest_force_left_ev_angstrom": 0.019, "structure_from_learned_potential": {"lattice_angstrom": [[12.729, 0.0, 0.0], [0.0, 12.729, 0.0], [0.0, 0.0, 12.729]], "sites_fractional": [["Sc", 0.1442, 0.8288, 0.3757], ["Sc", 0.1332, 0.9742, 0.5767], ["O", 0.678, 0.7969, 0.3411], ["Ba", 0.4038, 0.8373, 0.4942], ["Ba", 0.3951, 0.8701, 0.1966], ["O", 0.242, 0.076, 0.54], ["Ba", 0.5015, 0.1593, 0.2216], ["Ba", 0.6645, 0.3591, 0.0926], ["O", 0.5078, 0.2677, 0.0243], ["O", 0.8012, 0.8866, 0.5193], ["Ba", 0.3184, 0.2264, 0.0314], ["O", 0.307, 0.2458, 0.2383], ["Sc", 0.4634, 0.5682, 0.5535], ["Ba", 0.3633, 0.4211, 0.2784], ["O", 0.5177, 0.4699, 0.6648], ["O", 0.2791, 0.5005, 0.0789], ["O", 0.17, 0.8219, 0.5367], ["Sc", 0.6467, 0.3361, 0.3723], ["O", 0.8018, 0.3539, 0.4365], ["O", 0.9802, 0.9503, 0.1075], ["Ba", 0.0206, 0.9862, 0.8256], ["Ba", 0.9893, 0.467, 0.7477], ["Sc", 0.0796, 0.2456, 0.8754], ["O", 0.5883, 0.8682, 0.6204], ["O", 0.2611, 0.7871, 0.0696], ["O", 0.745, 0.1308, 0.7197], ["O", 0.8495, 0.1334, 0.445], ["O", 0.0406, 0.7138, 0.3668], ["Ba", 0.3917, 0.6623, 0.9834], ["O", 0.6334, 0.8767, 0.8701], ["Ba", 0.2942, 0.9463, 0.9252], ["O", 0.0636, 0.9717, 0.4156], ["Ba", 0.9551, 0.7418, 0.5727], ["O", 0.1316, 0.4739, 0.308], ["Ba", 0.5718, 0.0712, 0.956], ["Ba", 0.5164, 0.346, 0.8258], ["Ba", 0.6741, 0.8036, 0.0528], ["Sc", 0.8587, 0.2449, 0.3222], ["Sc", 0.682, 0.7708, 0.4943], ["Ba", 0.1882, 0.6361, 0.1988], ["O", 0.4571, 0.2516, 0.6635], ["O", 0.9276, 0.7962, 0.7638], ["Ba", 0.1027, 0.3163, 0.1946], ["Ba", 0.9369, 0.5077, 0.3938], ["Ba", 0.0079, 0.6953, 0.9022], ["Ba", 0.9125, 0.2157, 0.6087], ["O", 0.9824, 0.1597, 0.2442], ["O", 0.54, 0.6833, 0.4832], ["O", 0.1639, 0.5643, 0.8411], ["O", 0.3971, 0.7912, 0.8255], ["O", 0.4013, 0.0448, 0.0717], ["O", 0.4651, 0.0188, 0.7749], ["O", 0.1824, 0.1353, 0.8983], ["O", 0.8149, 0.3647, 0.7508], ["O", 0.5866, 0.4495, 0.467], ["O", 0.3651, 0.4411, 0.494], ["Ba", 0.6018, 0.6174, 0.2816], ["Ba", 0.2281, 0.7518, 0.7299], ["O", 0.9798, 0.02, 0.6132], ["O", 0.3356, 0.635, 0.6076], ["Ba", 0.5775, 0.0965, 0.6047], ["O", 0.6701, 0.99, 0.1244], ["O", 0.1865, 0.9546, 0.7244], ["O", 0.1076, 0.8504, 0.9322], ["Sc", 0.2138, 0.458, 0.9463], ["Sc", 0.0142, 0.0058, 0.2532], ["Sc", 0.9075, 0.9921, 0.4666], ["O", 0.9397, 0.1756, 0.8738], ["Sc", 0.1028, 0.8463, 0.0888], ["Sc", 0.7985, 0.2288, 0.8289], ["O", 0.0907, 0.3645, 0.9829], ["O", 0.7229, 0.2186, 0.9602], ["O", 0.9116, 0.3754, 0.2362], ["O", 0.7732, 0.609, 0.167], ["O", 0.0226, 0.7074, 0.1059], ["O", 0.7207, 0.2246, 0.2548], ["O", 0.5153, 0.718, 0.1199], ["Ba", 0.2951, 0.1342, 0.7169], ["Ba", 0.876, 0.767, 0.2592], ["O", 0.8771, 0.9577, 0.3084], ["O", 0.5507, 0.2366, 0.4457], ["Sc", 0.4832, 0.3467, 0.5417], ["O", 0.4477, 0.9955, 0.3528], ["Ba", 0.6789, 0.9947, 0.3275], ["O", 0.1525, 0.9154, 0.2337], ["Ba", 0.1934, 0.59, 0.4683], ["Ba", 0.775, 0.92, 0.7214], ["Ba", 0.7232, 0.4844, 0.5999], ["Ba", 0.2651, 0.0841, 0.3521], ["O", 0.0294, 0.5412, 0.5784], ["O", 0.282, 0.7535, 0.3477], ["O", 0.0996, 0.3072, 0.7328], ["O", 0.5625, 0.3942, 0.2522], ["Ba", 0.2644, 0.4369, 0.6862], ["Sc", 0.5174, 0.8723, 0.7674], ["O", 0.7848, 0.6525, 0.5083], ["Ba", 0.9173, 0.5127, 0.1037], ["Ba", 0.8379, 0.0984, 0.0865], ["O", 0.3217, 0.3785, 0.8651]]}, "structure_after_r2scan": {"lattice_angstrom": [[12.623, 0.033, 0.116], [0.033, 12.767, 0.156], [0.116, 0.156, 12.809]], "sites_fractional": [["Sc", 0.1425, 0.8278, 0.3784], ["Sc", 0.1309, 0.9717, 0.5761], ["O", 0.6769, 0.7999, 0.3386], ["Ba", 0.4032, 0.8424, 0.4979], ["Ba", 0.3928, 0.8691, 0.1981], ["O", 0.2486, 0.0659, 0.5367], ["Ba", 0.502, 0.1597, 0.2221], ["Ba", 0.6617, 0.3598, 0.0913], ["O", 0.5066, 0.2663, 0.0315], ["O", 0.8047, 0.8822, 0.5131], ["Ba", 0.3166, 0.2224, 0.0325], ["O", 0.3059, 0.2444, 0.2377], ["Sc", 0.4647, 0.5709, 0.5566], ["Ba", 0.3598, 0.4196, 0.2821], ["O", 0.5209, 0.4691, 0.6652], ["O", 0.266, 0.5012, 0.087], ["O", 0.162, 0.8195, 0.5403], ["Sc", 0.6465, 0.3389, 0.3713], ["O", 0.8035, 0.3467, 0.4364], ["O", 0.9953, 0.9661, 0.0921], ["Ba", 0.0178, 0.9825, 0.8279], ["Ba", 0.9937, 0.4591, 0.752], ["Sc", 0.081, 0.2399, 0.8779], ["O", 0.589, 0.8702, 0.6211], ["O", 0.2613, 0.7874, 0.0701], ["O", 0.7417, 0.1347, 0.7144], ["O", 0.8436, 0.1264, 0.4354], ["O", 0.0422, 0.7096, 0.3733], ["Ba", 0.3897, 0.6602, 0.9879], ["O", 0.636, 0.8783, 0.8694], ["Ba", 0.2956, 0.9459, 0.924], ["O", 0.0703, 0.9762, 0.4114], ["Ba", 0.9549, 0.7358, 0.5753], ["O", 0.1387, 0.472, 0.3197], ["Ba", 0.5739, 0.0698, 0.957], ["Ba", 0.5212, 0.3421, 0.8286], ["Ba", 0.6753, 0.8031, 0.0563], ["Sc", 0.8587, 0.2449, 0.3172], ["Sc", 0.682, 0.7726, 0.4911], ["Ba", 0.1842, 0.64, 0.2067], ["O", 0.4511, 0.2567, 0.6669], ["O", 0.9249, 0.7967, 0.764], ["Ba", 0.1055, 0.3215, 0.1964], ["Ba", 0.9471, 0.5017, 0.4001], ["Ba", 0.9957, 0.693, 0.9053], ["Ba", 0.8999, 0.2148, 0.5953], ["O", 0.9828, 0.1607, 0.2399], ["O", 0.5412, 0.6869, 0.4852], ["O", 0.1546, 0.5637, 0.847], ["O", 0.3983, 0.7905, 0.8283], ["O", 0.4014, 0.0417, 0.0712], ["O", 0.4625, 0.0185, 0.7756], ["O", 0.184, 0.1292, 0.8985], ["O", 0.8148, 0.3659, 0.7449], ["O", 0.5904, 0.4525, 0.4654], ["O", 0.3679, 0.4482, 0.4975], ["Ba", 0.5994, 0.6181, 0.2851], ["Ba", 0.2249, 0.7526, 0.7374], ["O", 0.9749, 0.0186, 0.6069], ["O", 0.3371, 0.6358, 0.6158], ["Ba", 0.569, 0.0977, 0.604], ["O", 0.6773, 0.9949, 0.1194], ["O", 0.1825, 0.9547, 0.7233], ["O", 0.1075, 0.8385, 0.9258], ["Sc", 0.2108, 0.4592, 0.9524], ["Sc", 0.0187, 0.0051, 0.2431], ["Sc", 0.9112, 0.9895, 0.4598], ["O", 0.9371, 0.1743, 0.874], ["Sc", 0.1027, 0.8439, 0.0833], ["Sc", 0.798, 0.2294, 0.8226], ["O", 0.0945, 0.3551, 0.9842], ["O", 0.7177, 0.2256, 0.9512], ["O", 0.9129, 0.3804, 0.2373], ["O", 0.7662, 0.6198, 0.1525], ["O", 0.0178, 0.7094, 0.1096], ["O", 0.7197, 0.2299, 0.2516], ["O", 0.511, 0.7171, 0.1237], ["Ba", 0.2878, 0.1346, 0.7123], ["Ba", 0.8718, 0.7587, 0.2726], ["O", 0.8853, 0.9501, 0.3013], ["O", 0.5473, 0.242, 0.447], ["Sc", 0.4853, 0.3518, 0.5444], ["O", 0.4496, 0.9933, 0.352], ["Ba", 0.6844, 0.9962, 0.3209], ["O", 0.148, 0.9028, 0.2311], ["Ba", 0.199, 0.5919, 0.4771], ["Ba", 0.7761, 0.9244, 0.7121], ["Ba", 0.7267, 0.4874, 0.5955], ["Ba", 0.2643, 0.0802, 0.3504], ["O", 0.0266, 0.5376, 0.5827], ["O", 0.2829, 0.7547, 0.3543], ["O", 0.1129, 0.3031, 0.7381], ["O", 0.563, 0.4014, 0.2526], ["Ba", 0.2738, 0.4377, 0.696], ["Sc", 0.5192, 0.8732, 0.7696], ["O", 0.7865, 0.6532, 0.4953], ["Ba", 0.9137, 0.5198, 0.1057], ["Ba", 0.8449, 0.1068, 0.078], ["O", 0.3292, 0.3895, 0.8767]]}, "run_times": ["r²SCAN and HSE06 on the channel's crystal in our DFT code (8 atoms): 8 s on 16 vCPUs (Intel Xeon).", "melt and quench of the insulator on the channel with PET-MAD, 10 runs (266 atoms): 662 to 1,592 s each on 16 vCPUs (AMD EPYC, Intel Xeon).", "r²SCAN relaxation of the stack in our DFT code, 10 runs (362 atoms): 300 to 549 s each on 16 vCPUs (AMD EPYC, Intel Xeon).", "melt, quench and vibrations of the glass with PET-MAD, on its energy's gradient, 6 runs (99 atoms): 2,671 to 3,011 s each on 4 vCPUs (AMD EPYC).", "r²SCAN relaxation of the glass in our DFT code, 6 runs (99 atoms): 139 to 672 s each on 16 vCPUs (AMD EPYC, Intel Xeon).", "levels of the glass in our DFT code, once with HSE06 and twice with dielectric-dependent PBE0, 6 runs (99 atoms): 360 to 432 s each on 16 vCPUs (AMD EPYC)."]}